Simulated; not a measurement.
{"formula": "MgHf2N3", "space_group": "Pnma", "property": "relaxed structure and formation energy", "method": {"name": "r²SCAN", "program": "dft", "known_error": "On compounds other than oxides and halides in our tests, it missed measured formation enthalpies by 0.06 eV per atom and volumes by 1.6% on average. Its competing phases and elements may have used one too. Put on one zero, their energies agreed within 0.13 meV per atom in nine of ten, but about one magnetic run in fifty ended in another state."}, "notes": ["A learned potential took the relaxation's first steps, and DFT finished it. No distortion of lower symmetry was looked for, except any that an order of spins or orbitals brings, so the crystal may be unstable against one.", "The values with spin–orbit coupling rest on a further run, with no atom moved. All the others leave it out.", "The hull is built from a list of measured and predicted phases of these elements, in the same method. Most of those were relaxed by a learned potential and then loosely by DFT, which in a few left the potential's cell as it was.", "In our tests the cohesive energies of 22 transition metals missed by 0.4 eV per atom on average, and a compound carries its elements' errors in proportion.", "The states at the Fermi level are averaged over about 0.1 eV.", "A label such as Hf1 counts that element's sites, in the structure's order.", "The formation energy is relative to hcp Mg, hcp Hf and N₂ molecules.", "Our list of phases has no other structure of this formula, so none was compared."], "values": {"formation_energy_eV_per_atom": -1.772, "energy_above_hull_meV_per_atom": 5, "cohesive_energy_eV_per_atom": 6.57, "band_gap_eV": 0.0, "states_at_fermi_level_per_eV_per_atom": 0.15, "unenhanced_sommerfeld_coefficient_mJ_per_K2_per_mol_of_atoms": 0.35, "density_g_per_cm3": 10.46, "volume_Å3_per_atom": 11.2, "magnetic_order": "none", "formation_energy_with_spin_orbit_eV_per_atom": -1.769, "band_gap_with_spin_orbit_eV": 0.0, "states_at_fermi_level_with_spin_orbit_per_eV_per_atom": 0.15, "dimensions_of_bonding": 3, "is_polar": false, "nearest_neighbours_Å": {"Hf–N": 2.21, "Mg–N": 2.22}, "neighbours": {"Mg": "6 N at 2.22 to 2.29 Å [MgN₆ octahedron]", "Hf1": "6 N at 2.21 to 2.26 Å, 5 Mg (1 at 3.11, 2 at 3.14 and 2 at 3.21 Å) and 7 Hf (2 at 3.14, 2 at 3.17 and 3 at 3.19 Å) [HfN₆ octahedron]", "Hf2": "6 N at 2.22 to 2.25 Å, 5 Mg at 3.12 to 3.22 Å and 7 Hf (2 at 3.14, 2 at 3.18 and 3 at 3.19 Å) [HfN₆ octahedron]", "N1": "3 Hf (1 at 2.21, 1 at 2.22 and 1 at 2.23 Å) and 3 Mg at 2.24 Å", "N2": "5 Hf at 2.22 to 2.26 Å and 1 Mg at 2.23 Å", "N3": "2 Mg at 2.22 and 2.29 Å and 4 Hf (1 at 2.23, 2 at 2.24 and 1 at 2.25 Å)"}, "shortest_distances_of_other_pairs_Å": {"Mg–Mg": 3.11}, "lowest_mixture_of_other_formulas": [{"formula": "MgHf3N4", "space_group": "Pm-3m", "share_of_atoms": 0.667, "formation_energy_eV_per_atom": -1.826, "structure_is_from": "Alexandria"}, {"formula": "MgHfN2", "space_group": "I4_1/amd", "share_of_atoms": 0.333, "formation_energy_eV_per_atom": -1.68, "structure_is_by_analogy": true}], "energy_above_that_mixture_meV_per_atom": 5}, "structure": {"cell": {"a": 6.336, "b": 4.472, "c": 9.488}, "sites": [["Mg", "4c", 0.1205, 0.25, 0.0809], ["Hf", "4c", 0.123, 0.25, 0.7535], ["Hf", "4c", 0.1285, 0.25, 0.4169], ["N", "4c", 0.37, 0.25, 0.5863], ["N", "4c", 0.3738, 0.25, 0.9175], ["N", "4c", 0.3778, 0.25, 0.2504]], "relaxed_in": "r²SCAN", "before_relaxation": {"source": "a calculated one from the Alexandria database", "space_group": "Pnma", "cell": {"a": 6.355, "b": 4.498, "c": 9.516}, "sites": [["Mg", "4c", 0.1202, 0.25, 0.0812], ["Hf", "4c", 0.1246, 0.25, 0.7537], ["Hf", "4c", 0.1269, 0.25, 0.4171], ["N", "4c", 0.3696, 0.25, 0.5866], ["N", "4c", 0.3744, 0.25, 0.9167], ["N", "4c", 0.3777, 0.25, 0.2498]]}}, "notes_on_the_results": {"notes": ["The relaxed crystal is itself among the listed phases, one from Alexandria.", "No lower state came from starting with parallel spins."]}, "run_times": {"relaxation_and_ground_state": ["The learned potential PET-MAD, first guess at the structure, which DFT may not use (24 atoms): 16 s on 4 vCPUs (AMD EPYC).", "r²SCAN single point, 2 runs (24 atoms): 24 s (126 k-points, light settings) and 25 s (36 k-points, spin-polarised) on 4 vCPUs (AMD EPYC).", "r²SCAN single point, 3 runs (24 atoms): from 14 s (126 k-points, spin-polarised, light settings) to 17 s (336 k-points) on 16 vCPUs (AMD EPYC), summing to 46 s.", "r²SCAN relaxation (24 atoms, 140 k-points, 4 steps): 14 s on 16 vCPUs (AMD EPYC).", "r²SCAN single point with band energies (24 atoms, 168 k-points, bands at 174 k-points): 36 s on 16 vCPUs (AMD EPYC).", "r²SCAN single point with density of states (24 atoms, 105 k-points, 840-point k-mesh for the density of states): 18 s on 16 vCPUs (AMD EPYC).", "r²SCAN+SOC single point with density of states (24 atoms, 105 k-points, 840-point k-mesh for the density of states): 1.8 min on 16 vCPUs (AMD EPYC).", "Together these used 64 vCPU-minutes."]}}